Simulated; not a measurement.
{"formula": "BaLaBiCuO5", "space_group": "P4mm", "property": "a calculation that gave no result", "of": {"calculation": "magnetocrystalline anisotropy", "settings": {"functional": "r2SCAN", "self-consistent": false}}, "method": {"name": "magnetocrystalline anisotropy, for the crystal as relaxed in r²SCAN+U (U = 3 eV on Cu)", "program": "dft"}, "notes": ["The remaining notes are on the crystal's structure and ground state.", "In our tests on ten oxides and oxychlorides of divalent Cu, the gap in r²SCAN with a U missed measured ones by 0.4 eV on average, and was from 1.0 too narrow to 0.4 too wide.", "r²SCAN+U can choose the wrong magnetic order, or give one to a crystal that really has none.", "Where Cu is beyond divalent, the gap and the moments can be false: r²SCAN with a U gave both to LaCuO₃, whose films are paramagnetic metals (Wang et al., arXiv:2504.07369, 2025)."], "structure": {"cell": {"a": 4.001, "c": 9.112}, "sites": [["Ba", "1a", 0, 0, 0], ["La", "1a", 0, 0, 0.3963], ["Bi", "1b", 0.5, 0.5, 0.673], ["Cu", "1b", 0.5, 0.5, 0.1936], ["O", "1b", 0.5, 0.5, 0.9348], ["O", "2c", 0.5, 0, 0.2195], ["O", "2c", 0.5, 0, 0.5579]], "relaxed_in": "r²SCAN+U (U = 3 eV on Cu)", "starting_structure": "a calculated one from the Alexandria database"}, "ground_state": {"method": "r²SCAN+U", "program": "dft", "energy_above_hull_meV_per_atom": 83, "magnetic_order": "antiferromagnetic"}, "notes_on_the_results": {"notes": ["The anisotropy is not settled, since the spins' response to spin–orbit coupling could not be solved in second variation. Self-consistent runs, which don't need that response, weren't made."]}, "run_times": {"this_calculation": ["r²SCAN single point with force-theorem magnetic anisotropy, stopped by an error (18 atoms, 75 k-points, spin-polarised): 26 s on 16 vCPUs (AMD EPYC).", "r²SCAN single point (18 atoms, 75 k-points, spin-polarised): 99 s on 4 vCPUs (Intel Xeon).", "pymatgen, Ewald sums of magnetic dipoles: 1 s on 4 vCPUs (Intel Xeon).", "Together these used 14 vCPU-minutes."]}}